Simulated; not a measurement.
{"formula": "AgInHfTe3", "space_group": "P2_1/m", "property": "effective masses", "method": {"name": "r²SCAN+rVV10 without spin–orbit coupling or phonons, as the bare bands' conductivity masses, averaged over each edge's carriers at 300 K", "program": "The DFT code and BoltzTraP2 26.3.1", "known_error": "In our tests against HSE06 with spin–orbit coupling, r²SCAN's mean masses were 8% off for the electrons of 12 semiconductors and 13% off for the holes of nine, which were mostly too light."}, "notes": ["A carrier's mass is the harmonic mean over directions.", "The distance to the next band is the least at one k-point, among the states within 0.1 eV of the edge.", "Spin–orbit coupling on its heavy atoms can change the masses markedly.", "Coordinates of k are in the reciprocal axes of the conventional cell.", "The remaining notes are on the crystal's structure and ground state.", "r²SCAN+rVV10 puts Cu's and Ag's filled d levels too high, so such a compound's gap is typically 0.6 to 1.1 eV too narrow, and can close."], "structure": {"cell": {"a": 8.482, "b": 4.13, "c": 10.503, "beta": 108.89}, "sites": [["Ag", "2e", 0.0727, 0.25, 0.0995], ["In", "2e", 0.2618, 0.25, 0.7923], ["Hf", "2e", 0.6993, 0.25, 0.6695], ["Te", "2e", 0.0777, 0.25, 0.3633], ["Te", "2e", 0.5585, 0.25, 0.3721], ["Te", "2e", 0.7197, 0.25, 0.9444]], "relaxed_in": "r²SCAN+rVV10", "starting_structure": "a calculated one from the Alexandria database"}, "values": {"electron_mass_mₑ": 0.75, "electron_masses_by_direction_mₑ": {"along b": 0.39, "at 4° from the normal to the ab plane": 1.2, "at 4° from a": 1.7}, "electron_density_of_states_mass_mₑ": 1.3, "effective_density_of_conduction_states_at_300_K_per_cm3": 3.8e+19, "conduction_bottom_at": "near k = (0.11, 0, 0.12)", "distance_to_the_next_conduction_band_eV": 0.09, "hole_mass_mₑ": 0.52, "hole_masses_by_direction_mₑ": {"at 3° from the normal to the ab plane": 0.3, "along b": 0.6, "at 3° from a": 1.3}, "hole_density_of_states_mass_mₑ": 1.0, "effective_density_of_valence_states_at_300_K_per_cm3": 2.6e+19, "valence_top_at": "near k = (0.41, 0, −0.46)", "distance_to_the_next_valence_band_eV": 0.33}, "ground_state": {"method": "r²SCAN+rVV10", "program": "dft", "energy_above_hull_meV_per_atom": 79, "magnetic_order": "none"}, "run_times": {"this_property": ["r²SCAN+rVV10 single point with band energies, 6 runs (12 atoms, 60 k-points): from 12 s (bands at 49 k-points) to 29 s (bands at 320 k-points) on 16 vCPUs (AMD EPYC), summing to 2.2 min.", "r²SCAN+rVV10 single point with band energies (12 atoms, 60 k-points, bands at 2 k-points): 17 s on 4 vCPUs (AMD EPYC).", "BoltzTraP2, band interpolation and Boltzmann transport (12 atoms, 4 bands, 781 irreducible k-points): 22 s on 4 vCPUs (AMD EPYC).", "Together these used 39 vCPU-minutes."]}}